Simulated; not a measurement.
{"subject": "Diffusion of one Mo adatom on Cu(100) with Ti in a quarter of its top layer", "series": ["Adatoms on Cu(100) with Ti in a quarter of its top layer, in which the adatom changes", "Mo adatoms on Cu(100), with a solute in a quarter of its top layer, in which the solute changes"], "substrate": "The cell has Cu₇₆Ti₄ and one adatom, in 10.08 × 10.08 Å at 90°, and is 22.6 Å high. It was cut from the fcc crystal (a = 3.564 Å in PBEsol), with close-packed rows along x, and its lowest 32 atoms are held. The added element's arrangement is a chosen model, p(2×2), and wasn't compared with others, such as mixed, clustered or misfitted ones. In PBEsol the slab's moments of over 0.3 μB are all parallel. The clean slab was relaxed in each semilocal method, also from one random shake, which found nothing lower by over 0.02 eV. The lowest site's slab was also relaxed without its adatom. That found nothing lower in r²SCAN+rVV10. It ended under that clean slab, by 0.19 eV in PBEsol (with atoms moved by up to 1.3 Å) and 0.09 eV in RPBE (with atoms moved by up to 1.4 Å). So there adsorption energies count from that reconstructed layer, which this cell's size may select, and whose arrangement the site may or may not share. The clean surface's other values, the changes from it and the names of places are of the first structure. No other reconstruction was tried, whatever the real face does.", "method": {"PBEsol": "Plane-wave PAW in the DFT code, with a cutoff of 420 eV (the middle of a smooth one), 3 × 3 k-points centred on Γ, Gaussian smearing of 0.15 eV extrapolated to zero, and a dipole correction. Spin is collinear, with a free moment. Each site and saddle is converged to 0.03 eV/Å on DFT's own forces, and each saddle's DFT curvature along its path is negative or nearly zero, unless a doubt says otherwise. Forces had an SCF tolerance of 1e-6 eV an atom, which is looser than the default. Each energy had the default, and the program's search for lower electronic states. In a magnetic slab that search keeps the order of the slab's moments.", "r²SCAN+rVV10": "Converged in the same way at its own lattice constant (-0.1%), with a cutoff of 450 eV. PBEsol's points didn't give its barriers, so it had a search of its own, from those paths.", "RPBE": "Converged in the same way at its own lattice constant (+3.1%), with a cutoff of 420 eV. PBEsol's points didn't give its barriers, so it had a search of its own, from those paths.", "search": "The learned potential PET-MAD-S v1.6.0, corrected to this case's 95 PBEsol points, proposed the structures. From 9 unlike places it found 3 sites and traced 18 paths between sites, and 24 exchanges with one surface atom, of which DFT followed the lowest if it came within about 0.6 eV of the hops. Every energy here is DFT's, but which sites a saddle joins, and the stability of each point in other directions, rest on that corrected potential.", "left_out": "The energies have no zero-point or thermal part, and no spin–orbit coupling. The cell is neutral, and the surface has no defects but those named."}, "known_errors": ["No measurement on a strained, capped, alloyed or partly covered metal was compared. Against 87 measured barriers on flat faces, mostly of metals, r²SCAN+rVV10's median error is 26% (0.08 eV), more often too high than too low, which misses our mark of 20%. Between cases that share an adatom or a substrate and differ by over 0.1 eV, it has the right order in 169 of 186 pairs, with a mean error of 47% of the mean difference. The measurements have errors too, and those of different laboratories sometimes differ severalfold. On the 67 that all three have, the median errors are 25% in r²SCAN+rVV10, 26% in PBEsol and 19% in RPBE.", "Against 26 measured adsorption energies of metal atoms, nearly all on metals, r²SCAN+rVV10's median error is 26% (0.53 eV; always guessing the measured median gives 15%), and it binds too strongly in 21. That misses our mark of 10%.", "A harder search from other starts, begun on another potential, was made for 24 random cases of this sort. It changed none of 31 barriers by over 0.03 eV, and 2 more had a value in only one of the searches. Rearranged structures are only met by chance, and it met one over 0.1 eV below the usual search's lowest in 1 of those cases. In one its lowest site was 1.6 eV (20%) higher.", "In 15 random cases on flat metals, two more layers with a finer k-mesh and more vacuum changed barriers by a mean of 0.01 eV (2% of their mean size) and at most 0.03 eV, and adsorption energies by a mean of 0.04 eV (1% or less of their mean size) and at most 0.14 eV. In 1 case the larger cell gave no barrier. In one more the two cells' lowest sites were unlike structures, 2.8 eV apart.", "In 11 random cases on flat metals, a wider cell changed barriers by a mean of 0.01 eV (3% of their mean size) and at most 0.07 eV, and adsorption energies by a mean of 0.04 eV (1% of their mean size) and at most 0.11 eV. In one more the two cells' lowest sites were unlike structures, 1.1 eV apart."], "meanings": "An adsorption energy is from the clean slab and the free atom, and is negative where the atom binds. A barrier for hopping is the highest saddle on the lowest route that was found from the adatom's lowest site to a copy of it, less that site's energy. A structure counts as rearranged, and not as a site, if an atom of the slab has left its place, or if the adatom lies over 2 Å below where it would touch the slab from above (by covalent radii). In an exchange the adatom takes a surface atom's place, and that atom becomes the adatom. Its barrier also counts from the lowest site.", "doubts": ["Some of these results are doubtful; see the notes after them."], "energies_eV": {"barrier for exchange with a surface atom": {"PBEsol": 0.22, "RPBE": 0.185}, "adsorption energy": {"PBEsol": -4.706, "r²SCAN+rVV10": -3.407, "RPBE": -3.474}, "adsorption energy in the rearranged structure": {"PBEsol": -6.007}}, "not_found": ["The barrier for hopping in the easiest direction isn't given in PBEsol, as PBEsol's lowest route slides a whole endless row of the surface, which only so small a cell allows. That route's top lies 0.88 eV above the site.", "The barrier for hopping in the easiest direction isn't given in RPBE, as RPBE's lowest route slides a whole endless row of the surface, which only so small a cell allows. That route's top lies 0.78 eV above the site.", "The barrier for exchange with a surface atom isn't given in r²SCAN+rVV10, as r²SCAN+rVV10's lowest route slides a whole endless row of the surface, which only so small a cell allows. That route's top lies 0.26 eV above the site.", "The barrier for hopping in the easiest direction isn't given in r²SCAN+rVV10, as a structure that it uses has a whole endless row of the surface slid along, which only so small a cell allows."], "agreement_between_methods": ["The adsorption energy spans 1.299 eV among these 3 methods, or 34% of their mean size.", "They agree on the sign of each energy that more than one of them gives."], "routes_in_PBEsol": {"barrier for exchange with a surface atom": "On the corrected potential the Cu atom that is pushed out ends 3.6 Å from where the adatom was."}, "sites_and_saddles_in_PBEsol": {"lowest site": {"nearest_neighbours_A": "1 Ti at 2.07", "height_over_the_clean_slab's_outermost_atom_A": 1.09, "most_displaced_atom_of_the_slab": "Cu, by 1.34 Å, with its neighbours 1 Cu at 2.46, 1 Cu at 2.47, 1 Cu at 2.48, 1 Cu at 2.52, 1 Cu at 2.63, 1 Ti at 2.68, 1 Cu at 2.69, 1 Ti at 2.69 Å", "adatom's_Bader_charge_e": 0.01, "adatom's_Hirshfeld_moment_muB_along_the_top_layer's": 0.0, "atoms_around_the_adatom_A": "Mo 0.00 0.00 0.00; Ti -1.44 1.20 -0.88; Cu 1.24 1.51 -1.37; Cu -1.40 -1.55 -1.31; Cu 1.27 -1.77 -1.22; Cu -0.07 -0.15 -2.89; Cu -0.07 3.66 -1.01; Cu 2.40 -0.16 -3.00; Cu -0.11 2.37 -3.17; Cu -2.61 -0.15 -3.04; Ti 3.68 1.28 -1.16; Cu -0.07 -2.74 -3.07"}, "saddle of the hop, whose barrier isn't given": {"energy_over_the_lowest_site_eV": 0.876, "nearest_neighbours_A": "1 Ti at 2.32, 1 Ti at 2.34, 1 Cu at 2.37", "height_over_the_clean_slab's_outermost_atom_A": 1.33, "most_displaced_atom_of_the_slab": "Cu, by 0.71 Å", "adatom's_Bader_charge_e": -0.32, "adatom's_Hirshfeld_moment_muB_along_the_top_layer's": -0.03, "adatom's_rough_share_of_the_motion_along_the_path": 0.22, "atoms_around_the_adatom_A": "Mo 0.00 0.00 0.00; Ti 0.00 -2.08 -1.04; Ti 0.00 2.08 -1.06; Cu 0.00 0.00 -2.37; Cu -2.32 -0.01 -1.45; Cu 2.32 -0.01 -1.45; Cu 2.50 2.51 -1.58; Cu -2.50 2.51 -1.58; Cu 2.50 -2.53 -1.58; Cu -2.50 -2.53 -1.58; Cu 1.37 1.39 -3.48; Cu -1.37 1.39 -3.48; Cu 1.37 -1.41 -3.48; Cu -1.37 -1.41 -3.48"}, "saddle of the exchange": {"energy_over_the_lowest_site_eV": 0.22, "nearest_neighbours_A": "1 Ti at 2.11", "height_over_the_clean_slab's_outermost_atom_A": 0.49, "most_displaced_atom_of_the_slab": "Cu, by 1.48 Å, with its neighbours 1 Cu at 2.41, 1 Cu at 2.43, 1 Cu at 2.47, 1 Cu at 2.48, 1 Cu at 2.50, 2 Ti at 2.60, 1 Cu at 2.72 Å", "adatom's_Bader_charge_e": 0.07, "adatom's_Hirshfeld_moment_muB_along_the_top_layer's": 0.0, "adatom's_rough_share_of_the_motion_along_the_path": 0.31, "atoms_around_the_adatom_A": "Mo 0.00 0.00 0.00; Ti 1.54 1.41 -0.29; Cu -1.05 2.01 -0.72; Cu 1.94 -1.29 -0.63; Cu -1.40 -1.97 -0.21; Cu 0.42 0.24 -2.48; Cu -2.04 0.23 -2.32; Cu 0.27 -2.27 -2.27; Cu -3.43 -0.98 -0.75; Cu 0.34 2.74 -2.58; Cu 2.90 0.20 -2.46; Ti -3.52 1.68 -0.55; Cu 0.35 3.97 -0.42; Cu -2.21 -2.36 -2.48; Ti 1.53 -3.77 -0.52"}, "end of the exchange": {"nearest_neighbours_A": "1 Cu at 2.45, 1 Cu at 2.51, 1 Cu at 2.55, 2 Cu at 2.58, 1 Cu at 2.60, 1 Cu at 2.62, 1 Cu at 2.63, 1 Cu at 2.77", "height_over_the_clean_slab's_outermost_atom_A": -0.14, "most_displaced_atom_of_the_slab": "Cu, by 2.42 Å, with its neighbours 1 Mo at 2.45, 2 Cu at 2.48, 1 Ti at 2.55 Å", "place": "in the place of the atom that it pushed out", "adatom's_Bader_charge_e": 0.47, "adatom's_Hirshfeld_moment_muB_along_the_top_layer's": 0.0, "atoms_around_the_adatom_A": "Mo 0.00 0.00 0.00; Cu -1.24 -1.35 1.62; Cu 2.50 -0.09 -0.12; Cu 1.21 1.23 -1.88; Cu 1.19 -1.37 -1.83; Cu -1.36 1.20 -1.83; Cu -2.60 -0.10 -0.03; Cu -0.11 2.61 -0.15; Cu -1.34 -1.36 -1.81; Cu -0.11 -2.77 -0.06; Ti 2.36 2.53 0.13; Ti 2.39 -2.75 0.13; Cu -0.08 -0.09 -3.64; Ti -2.60 2.59 0.12; Ti -2.65 -2.83 0.09"}, "other site 1": {"energy_over_the_lowest_site_eV": 0.0, "nearest_neighbours_A": "1 Ti at 2.07", "height_over_the_clean_slab's_outermost_atom_A": 1.09, "most_displaced_atom_of_the_slab": "Cu, by 1.35 Å, with its neighbours 1 Cu at 2.44, 1 Cu at 2.46, 1 Cu at 2.49, 1 Cu at 2.56, 1 Cu at 2.62, 1 Ti at 2.66, 1 Ti at 2.75, 1 Cu at 2.76 Å", "adatom's_Bader_charge_e": 0.02, "adatom's_Hirshfeld_moment_muB_along_the_top_layer's": 0.0, "atoms_around_the_adatom_A": "Mo 0.00 0.00 0.00; Ti 1.43 1.20 -0.89; Cu -1.25 1.50 -1.37; Cu 1.40 -1.55 -1.31; Cu -1.27 -1.76 -1.23; Cu 0.06 -0.15 -2.90; Cu 0.06 3.66 -1.01; Cu -2.41 -0.16 -3.01; Cu 0.11 2.37 -3.17; Cu 2.60 -0.16 -3.05; Ti -3.68 1.27 -1.17; Cu 0.07 -2.74 -3.07"}, "other site 2": {"energy_over_the_lowest_site_eV": 0.185, "place": "a fourfold hollow", "nearest_neighbours_A": "1 Ti at 2.05", "height_over_the_clean_slab's_outermost_atom_A": 1.3, "most_displaced_atom_of_the_slab": "Ti, by 0.32 Å", "adatom's_Bader_charge_e": -0.01, "adatom's_Hirshfeld_moment_muB_along_the_top_layer's": -0.08, "atoms_around_the_adatom_A": "Mo 0.00 0.00 0.00; Ti 1.26 1.26 -1.00; Cu 1.24 -1.38 -1.58; Cu -1.38 1.24 -1.58; Cu -1.43 -1.43 -1.49; Cu -0.06 -0.06 -3.24; Cu -0.07 2.45 -3.32; Cu 2.45 -0.07 -3.32"}, "rearranged structure": {"energy_over_the_lowest_site_eV": -1.302, "nearest_neighbours_A": "1 Ti at 2.35, 1 Ti at 2.36, 1 Cu at 2.39", "height_over_the_clean_slab's_outermost_atom_A": -0.12, "most_displaced_atom_of_the_slab": "Cu, by 2.57 Å, with its neighbours 1 Mo at 2.39, 2 Cu at 2.44 Å", "adatom's_Bader_charge_e": -0.06, "adatom's_Hirshfeld_moment_muB_along_the_top_layer's": 0.0, "atoms_around_the_adatom_A": "Mo 0.00 0.00 0.00; Ti 2.34 0.19 0.15; Ti -2.34 0.19 0.15; Cu -0.01 1.40 1.93; Cu 1.26 -1.29 -1.91; Cu -1.27 -1.29 -1.91; Cu 1.26 1.25 -1.96; Cu -1.26 1.25 -1.96; Cu 0.00 -2.64 -0.10; Cu 1.25 2.58 0.20; Cu -1.26 2.58 0.20; Cu 2.46 -2.50 -0.15; Cu -2.47 -2.50 -0.15; Cu 0.00 -0.04 -3.70"}}, "in_the_other_searches": {"r²SCAN+rVV10": {"lowest site": {"place": "a fourfold hollow", "nearest_neighbours_A": "1 Ti at 2.06", "size_of_the_adatom's_moment_muB": 0.69}, "saddle of the easiest hop": {"nearest_neighbours_A": "1 Ti at 2.15, 1 Cu at 2.35", "size_of_the_adatom's_moment_muB": 0.56}}, "RPBE": {"lowest site": {"nearest_neighbours_A": "1 Ti at 2.10", "size_of_the_adatom's_moment_muB": 0.19}, "saddle of the easiest hop": {"nearest_neighbours_A": "1 Ti at 2.34, 1 Ti at 2.36, 1 Cu at 2.45", "size_of_the_adatom's_moment_muB": 0.08}}}, "clean_surface": {"work_function_eV": {"PBEsol": 4.12, "r²SCAN+rVV10": 4.0, "RPBE": 3.79}, "top_layer's_d_band_centre_from_the_Fermi_level_eV": {"PBEsol": {"Cu": -2.67, "Ti": 0.42}}, "largest_Hirshfeld_moment_of_an_atom_muB": {"PBEsol": 0.88, "r²SCAN+rVV10": 1.4, "RPBE": 1.29}}, "free_atom": {"moment_muB": {"PBEsol": 6.0, "r²SCAN+rVV10": 6.0, "RPBE": 6.0}}, "notes_on_the_results": {"doubts": ["The search met a structure in which the atom has gone beneath the surface, or displaced or reacted with its atoms, and which is 1.30 eV lower in PBEsol, 1.15 eV lower in r²SCAN+rVV10 and 1.08 eV lower in RPBE. So any barriers are those of a metastable adatom, and the barrier to that structure, which wasn't calculated, may be lower.", "In PBEsol, r²SCAN+rVV10 and RPBE a path between sites that is lower than the hop leads down into a rearranged structure, on the corrected potential. It wasn't counted as a hop, so the atom may well sink or react before it hops, and no rates are given.", "At the end of the exchange an atom far from the adatom has moved by 1.3 Å, so its energy probably depends on the cell's size.", "At the rearranged structure an atom far from the adatom has moved by 1.3 Å, so its energy probably depends on the cell's size."]}, "run_times": ["r²SCAN+rVV10 relaxation of a bulk metal in the DFT code (1 atoms): 8 s on 8 vCPUs (AMD EPYC).", "r²SCAN+rVV10 relaxation of a clean slab (80 atoms): 1,816 s on 16 vCPUs (AMD EPYC).", "PBEsol relaxation of a bulk metal in the DFT code (1 atoms): 7 s on 8 vCPUs (AMD EPYC).", "PBEsol relaxation of a clean slab, 2 runs (80 atoms): 55 to 816 s each on 16 vCPUs (AMD EPYC).", "search for sites and paths on the learned potential PET-MAD-S v1.6.0 (81 atoms): 385 s on 8 vCPUs (Intel Xeon).", "PBEsol single points that steer the search in the DFT code, 11 runs (81 atoms): 245 to 1,101 s each on 16 vCPUs (AMD EPYC, AMD EPYC 9755, Intel Xeon, Intel Xeon 6975P-C).", "search for sites and paths on the learned potential PET-MAD-S v1.6.0, corrected to the DFT points so far, 20 runs (81 atoms): 604 to 3,806 s each on 8 vCPUs (AMD EPYC, Intel Xeon).", "PBEsol points that settle a minimum, and its search for lower states, in the DFT code, 3 runs (81 atoms): 656 to 1,185 s each on 16 vCPUs (AMD EPYC).", "PBEsol points that settle a saddle, and its search for lower states, in the DFT code, 5 runs (81 atoms): 642 to 2,407 s each on 16 vCPUs (AMD EPYC, AMD EPYC 9755, Intel Xeon).", "PBEsol single point of a clean slab, with the search for lower states, in the DFT code (80 atoms): 856 s on 16 vCPUs (AMD EPYC).", "PBEsol states of a free atom in the DFT code (1 atoms): 10 s on 8 vCPUs (AMD EPYC).", "r²SCAN+rVV10 single point of a clean slab, with the search for lower states, in the DFT code (80 atoms): 2,162 s on 16 vCPUs (AMD EPYC).", "r²SCAN+rVV10 states of a free atom in the DFT code (1 atoms): 25 s on 8 vCPUs (AMD EPYC).", "r²SCAN+rVV10 points that settle a minimum, and its search for lower states, in the DFT code (81 atoms): 4,045 s on 16 vCPUs (Intel Xeon).", "r²SCAN+rVV10 points that settle a saddle, and its search for lower states, in the DFT code, 3 runs (81 atoms): 1,663 to 4,741 s each on 16 vCPUs (AMD EPYC, Intel Xeon).", "RPBE relaxation of a bulk metal in the DFT code (1 atoms): 6 s on 8 vCPUs (AMD EPYC).", "RPBE relaxation of a clean slab, 2 runs (80 atoms): 72 to 869 s each on 16 vCPUs (AMD EPYC).", "RPBE single point of a clean slab, with the search for lower states, in the DFT code (80 atoms): 989 s on 16 vCPUs (AMD EPYC).", "RPBE states of a free atom in the DFT code (1 atoms): 9 s on 8 vCPUs (AMD EPYC).", "RPBE points that settle a minimum, and its search for lower states, in the DFT code, 4 runs (81 atoms): 628 to 3,376 s each on 16 vCPUs (AMD EPYC, Intel Xeon).", "RPBE points that settle a saddle, and its search for lower states, in the DFT code, 5 runs (81 atoms): 696 to 3,184 s each on 16 vCPUs (AMD EPYC, Intel Xeon).", "RPBE single points that steer the search in the DFT code, 7 runs (81 atoms): 355 to 785 s each on 16 vCPUs (AMD EPYC, Intel Xeon).", "RPBE points that settle a saddle, and its search for lower states, in the DFT code, 9 runs (81 atoms): 64 to 159 s each on one H100.", "PBEsol single points that steer the search in the DFT code, 10 runs (81 atoms): 20 to 48 s each on one H100.", "PBEsol points that settle a minimum, and its search for lower states, in the DFT code, 4 runs (81 atoms): 52 to 78 s each on one H100.", "PBEsol points that settle a saddle, and its search for lower states, in the DFT code, 7 runs (81 atoms): 69 to 101 s each on one H100.", "search for sites and paths on the learned potential PET-MAD-S v1.6.0, corrected to the DFT points so far, 18 runs (81 atoms): 605 to 3,418 s each on 16 vCPUs (AMD EPYC, Intel Xeon).", "r²SCAN+rVV10 points that settle a saddle, and its search for lower states, in the DFT code, 11 runs (81 atoms): 100 to 217 s each on one H100.", "r²SCAN+rVV10 points that settle a minimum, and its search for lower states, in the DFT code, 4 runs (81 atoms): 78 to 104 s each on one H100.", "r²SCAN+rVV10 single points that steer the search in the DFT code, 15 runs (81 atoms): 17 to 81 s each on one H100.", "RPBE points that settle a minimum, and its search for lower states, in the DFT code, 5 runs (81 atoms): 54 to 90 s each on one H100.", "RPBE single points that steer the search in the DFT code, 14 runs (81 atoms): 19 to 49 s each on one H100.", "PBEsol relaxation of a clean slab (80 atoms): 19 s on one H100.", "PBEsol single point of a clean slab, with the search for lower states, in the DFT code (80 atoms): 36 s on one H100.", "r²SCAN+rVV10 relaxation of a clean slab (80 atoms): 22 s on one H100.", "r²SCAN+rVV10 single point of a clean slab, with the search for lower states, in the DFT code (80 atoms): 87 s on one H100.", "RPBE relaxation of a clean slab (80 atoms): 15 s on one H100.", "RPBE single point of a clean slab, with the search for lower states, in the DFT code (80 atoms): 58 s on one H100."]}